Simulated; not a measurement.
{"material": "amorphous Ge₁₁Se₈₁S₈", "family": "infrared chalcogenide glasses", "design": {"base": "Se", "second": "Ge", "second_percent": 11, "third": "S", "third_percent": 8, "fourth": null, "fourth_percent": 0}, "nominal_atomic_percent": {"Ge": 11.0, "S": 8.0, "Se": 81.0}, "method": "One cell of this glass, which learned potentials quenched from the melt and DFT then relaxed. One cell's values scatter about the glass's. The melts were cooled under a load, which was chosen to bring six trial glasses near their measured densities. So fast a quench leaves more disorder than a real glass has, and the composition may really crystallise or unmix. VASP then calculated the cells in r²SCAN+rVV10 at one k-point, without spin. A cell counts as relaxed if no force is over 0.15 eV/Å. A learned potential proposes how the ions follow a strain or a field, and directions in which it slides are pinned. That can leave one cell's modulus a fifth too high. The moduli are Voigt's averages, an upper bound. Neighbours are counted within 0.4 Å of the sum of their covalent radii but not across four-membered rings, and their means are over the atoms. The mean bond length averages each kind of bond's median. The formation energy is from the elements' crystals and molecules, whose runs had their own cutoff and k-meshes, with no correction. The electrons' responses are plain r²SCAN's. The spectrum is of independent electrons on a finer mesh, with the empty bands raised by HSE06's shift. Tauc's line is fitted where α is 100,000 to 400,000 per cm. The index is at 1550 nm, from that spectrum alone. The index leaves out the defects' absorption, below the Tauc gap or under 0.25 eV in r²SCAN. A nearly gapless cell's index can be a fifth from the others'.", "check_against_measurements": {"summary": "Against measurements on chalcogenide films and glasses, this method's mean error, and its root-mean-square error in a change, were: density 3% low and 4% (32 cases, and 1 with no value); Young's modulus 14% low and 20% (32 cases); index 7% high and 11% (18 cases); dielectric constant κ 4% high and 24% (8 cases, and 2 with no value); Tauc gap 22% low and 29% (27 cases). Over amorphous materials of all sorts, they were 1% high and 2% for 50 bond lengths, and 1% high and 13% for 53 coordination numbers. Between like materials the Tauc gap did no better than predicting no change. There were too few cases to judge dielectric constant κ. No formation energy or thermal conductivity was compared.", "properties": {"density": {"bar": "met", "least_change_taken_as_resolved": "10%"}, "Young's modulus": {"bar": "missed, with an error in a change of 20%, against a bar of 13% and 44% for predicting no change", "least_change_taken_as_resolved": "22%"}, "refractive index": {"bar": "missed, with an error in a change of 11%, against a bar of 3.5% and 22% for predicting no change", "least_change_taken_as_resolved": "13%"}, "mean bond length": {"bar": "missed, with an error in a change of 2.7% among films, against a bar of 2% and 22% for predicting no change", "least_change_taken_as_resolved": "4%"}, "mean coordination number": {"bar": "missed, with an error in a change of 13% (15% among films), against a bar of 10% and 69% for predicting no change", "least_change_taken_as_resolved": "17%"}}, "failed": {"Tauc gap, between like materials": "an error in a change of 29%, against a bar of 9% and 24% for predicting no change"}}, "atoms_in_the_cell": {"Ge": 11, "S": 8, "Se": 81}, "density_g_per_cm3": 3.961, "youngs_modulus_gpa": 10.319, "mean_coordination": 2.22, "mean_bond_length_angstrom": 2.349, "formation_energy_ev_per_atom": -0.01, "bulk_modulus_gpa": 9.443, "shear_modulus_gpa": 3.915, "failures": [], "structure_from_the_learned_potential": {"cubic_cell_side_angstrom": 14.594, "positions_angstrom": {"Ge": [[0.61, 5.464, 6.538], [8.465, 3.834, 4.346], [13.569, 0.19, 6.767], [10.581, 0.003, 7.032], [4.679, 9.491, 13.44], [6.179, 3.139, 1.814], [1.825, 14.101, 4.984], [5.073, 4.516, 13.521], [6.515, 10.462, 1.696], [11.648, 10.986, 11.221], [10.752, 6.248, 4.429]], "S": [[12.244, 14.152, 8.462], [9.105, 12.944, 6.606], [9.382, 1.712, 7.807], [0.005, 9.897, 2.995], [1.302, 1.13, 10.316], [10.263, 11.078, 9.427], [10.663, 4.027, 4.737], [14.315, 11.839, 2.354]], "Se": [[6.796, 12.165, 9.109], [0.72, 4.227, 2.427], [8.708, 7.858, 10.525], [7.988, 13.417, 12.195], [12.165, 2.729, 9.973], [5.131, 13.72, 6.14], [11.902, 0.567, 5.13], [7.425, 5.347, 5.833], [10.664, 9.749, 13.014], [7.303, 4.122, 9.335], [14.424, 7.19, 12.781], [2.787, 13.587, 12.702], [1.713, 12.552, 1.757], [0.007, 0.3, 0.055], [5.384, 2.951, 8.581], [5.577, 8.35, 4.351], [9.984, 1.164, 0.389], [0.953, 8.782, 1.382], [8.801, 3.969, 12.805], [0.144, 9.466, 7.641], [10.975, 9.626, 8.0], [4.876, 9.04, 10.041], [11.076, 3.113, 7.923], [13.307, 1.772, 13.262], [2.395, 8.931, 7.457], [2.709, 6.501, 3.948], [6.438, 14.016, 10.62], [3.379, 3.999, 9.212], [13.66, 8.64, 14.399], [14.035, 3.586, 5.704], [10.756, 13.824, 1.583], [7.334, 12.548, 0.914], [7.033, 9.198, 13.21], [11.936, 4.914, 10.856], [0.547, 13.104, 13.277], [0.449, 5.779, 8.886], [0.015, 11.288, 9.107], [3.036, 7.75, 9.416], [0.405, 2.05, 7.235], [13.891, 10.23, 11.079], [9.97, 14.284, 11.058], [9.616, 12.222, 0.372], [8.305, 2.668, 10.847], [11.463, 6.329, 2.181], [3.095, 12.57, 3.682], [3.583, 5.981, 12.345], [2.663, 14.019, 10.396], [4.552, 4.74, 1.248], [3.219, 8.757, 4.186], [9.438, 12.802, 4.433], [4.287, 10.66, 0.868], [8.598, 7.206, 4.903], [9.761, 7.523, 8.527], [14.122, 4.918, 13.456], [8.221, 4.318, 2.055], [3.396, 7.577, 14.063], [0.236, 12.859, 6.222], [7.626, 1.655, 4.753], [2.938, 5.355, 6.013], [4.789, 2.187, 13.088], [3.991, 10.671, 11.506], [12.68, 6.231, 9.094], [3.334, 0.606, 6.495], [9.719, 9.508, 3.248], [6.455, 1.549, 0.05], [11.22, 8.65, 1.67], [10.383, 7.578, 12.177], [6.416, 10.491, 4.082], [2.073, 2.407, 2.916], [7.151, 5.561, 12.921], [1.414, 4.454, 0.123], [7.396, 8.435, 0.798], [14.349, 7.08, 4.972], [11.113, 11.181, 4.239], [5.501, 2.243, 3.914], [11.733, 13.21, 12.104], [0.442, 0.809, 3.56], [12.202, 7.466, 5.87], [4.911, 12.027, 7.799], [2.337, 2.943, 11.065], [11.858, 2.511, 0.365]]}}, "structure_relaxed_by_dft": {"cubic_cell_side_angstrom": 14.619, "positions_angstrom": {"Ge": [[0.613, 5.378, 6.619], [8.546, 3.691, 4.351], [13.649, 0.053, 6.82], [10.639, 14.409, 6.977], [4.666, 9.719, 13.277], [6.406, 3.216, 1.671], [1.904, 14.158, 5.036], [5.008, 4.699, 13.515], [6.387, 10.799, 1.589], [11.631, 11.018, 11.256], [10.818, 6.056, 4.646]], "S": [[12.289, 13.957, 8.454], [9.155, 12.791, 6.442], [9.417, 1.479, 7.795], [14.332, 9.851, 3.196], [1.308, 1.204, 10.516], [10.36, 11.141, 9.369], [10.697, 3.836, 4.954], [14.267, 11.876, 2.618]], "Se": [[6.843, 12.293, 9.044], [0.876, 4.225, 2.627], [8.646, 8.153, 10.469], [7.917, 13.459, 12.227], [12.209, 2.224, 10.038], [5.204, 13.807, 6.109], [12.017, 0.401, 5.126], [7.37, 5.222, 5.716], [10.588, 9.792, 13.025], [7.346, 3.83, 9.159], [14.361, 7.288, 13.021], [2.893, 13.487, 12.716], [1.64, 12.384, 1.961], [0.133, 0.095, 0.07], [5.341, 2.688, 8.78], [5.552, 8.395, 4.051], [10.217, 1.186, 14.461], [0.675, 8.742, 1.607], [8.771, 4.662, 12.443], [0.104, 9.475, 7.777], [11.116, 9.599, 8.06], [4.89, 9.113, 9.911], [11.1, 2.881, 8.049], [13.729, 1.741, 13.263], [2.334, 8.937, 7.443], [2.598, 6.529, 3.977], [6.469, 14.133, 10.58], [3.397, 3.943, 9.275], [13.416, 8.61, 0.052], [14.066, 3.48, 5.808], [10.709, 14.013, 1.385], [7.166, 12.949, 0.961], [7.025, 9.719, 13.023], [12.178, 4.349, 11.09], [0.659, 12.976, 13.25], [0.435, 5.756, 8.965], [0.102, 11.257, 9.318], [3.088, 7.744, 9.361], [0.418, 1.95, 7.326], [13.841, 10.153, 11.195], [9.915, 14.19, 11.018], [9.417, 12.414, 0.363], [8.309, 2.81, 11.033], [11.857, 6.52, 2.543], [3.156, 12.538, 3.807], [3.329, 6.099, 12.506], [2.739, 14.182, 10.444], [4.842, 4.946, 1.275], [3.184, 8.78, 4.163], [9.403, 12.892, 4.253], [4.159, 10.819, 0.718], [8.673, 7.082, 5.012], [9.563, 7.716, 8.436], [14.265, 5.039, 13.696], [8.541, 4.173, 2.046], [3.496, 7.82, 14.121], [0.412, 12.831, 6.314], [7.602, 1.549, 4.699], [2.923, 5.342, 6.036], [4.771, 2.359, 13.095], [3.906, 10.775, 11.292], [12.684, 5.786, 9.341], [3.426, 0.695, 6.483], [9.852, 9.476, 3.64], [6.77, 1.932, 14.319], [10.329, 8.176, 1.805], [10.3, 7.649, 12.118], [6.331, 10.574, 3.968], [2.086, 2.205, 2.653], [6.776, 5.849, 12.434], [1.576, 4.849, 0.456], [7.48, 8.938, 0.562], [14.299, 7.022, 5.154], [11.214, 11.456, 3.872], [5.571, 2.22, 3.691], [11.699, 13.243, 12.149], [0.472, 0.747, 3.568], [12.208, 7.088, 6.282], [4.942, 12.096, 7.757], [2.302, 3.074, 11.181], [12.071, 2.533, 0.116]]}}, "run_times": ["melt and quench on a learned NEP in LAMMPS, and an anneal on PET-MAD-S 1.6, 6 runs (100 atoms): 996 to 1,367 s each on 4 vCPUs (AMD EPYC).", "r²SCAN+rVV10 relaxation in VASP, 6 runs (100 atoms): 640 to 2,615 s each on 16 vCPUs (AMD EPYC, Intel Xeon).", "r²SCAN response to a field in VASP, 4 runs (100 atoms): 1,544 to 3,006 s each on 16 vCPUs (AMD EPYC, Intel Xeon).", "r²SCAN+rVV10 elastic constants in VASP, 6 runs (100 atoms): 796 to 1,632 s each on 16 vCPUs (AMD EPYC, Intel Xeon).", "HSE06 levels in VASP, 4 runs (100 atoms): 184 to 284 s each on 16 vCPUs (AMD EPYC, Intel Xeon).", "r²SCAN optical spectrum in VASP, 4 runs (100 atoms): 645 to 1,592 s each on 16 vCPUs (AMD EPYC, Intel Xeon).", "r²SCAN+rVV10 force constants in VASP, 3 runs (100 atoms): 587 to 847 s each on 16 vCPUs (AMD EPYC, Intel Xeon)."]}